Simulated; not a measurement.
{"formula": "K2UI5", "space_group": "Pnma", "property": "electric field gradients and quadrupole couplings", "method": {"name": "r²SCAN+U (U = 1 eV on uranium)", "program": "dft", "known_error": "In our tests on 74 crystals, none a known magnet or with a U, 83 quadrupole couplings lay typically 10% from the measured ones, but small ones can be far off, and in four salts with nearly degenerate d orbitals Fe's Mössbauer splittings were mostly 1.6 to 3 times too large."}, "notes": ["The gradients are for atoms at rest. Vzz is the tensor's principal value of largest size. A coupling is the size of eQVzz/h, for the isotope's tabulated quadrupole moment Q (Stone, IAEA, INDC(NDS)-0833, 2021). A site's number counts its element's sites in the structure's order.", "Spin–orbit coupling is left out, which can move the gradients at and beside U and I. In our tests it moved some heavy elements' by next to nothing, and Bi's in Bi₂Se₃ by over half.", "The gradients are those of the magnetic state, whose order, uneven filling of the orbitals or slight distortion can give a site a gradient or an asymmetry that the structure's symmetry forbids. Where it makes a site's atoms differ, the largest is given. An NQR line leaves out the hyperfine field of that order, which would split it.", "The remaining notes are on the crystal's structure and ground state.", "The ground state's moments on uranium are the spins alone, without the orbital moments that spin–orbit coupling brings. The real moments on uranium, and their order, may be quite different, or they may vanish.", "In our tests on UO₂, CeO₂ and CeF₃, the gap in r²SCAN+U was about 1 to 3 eV too narrow (against the measured gaps in Chen and Kaltsoyannis, J. Phys. Chem. C 126, 11426, 2022; Lukens et al., Chemical Science, 2023; and Itoh et al., Journal of Luminescence, 2009).", "With spin–orbit coupling a gap in r²SCAN+U is usually too narrow, so it needn't be nearer the real one than the gap without.", "r²SCAN+U can choose the wrong magnetic order, or give one to a crystal that really has none."], "caution": "Some of these results are doubtful; see the notes after them.", "structure": {"cell": {"a": 14.488, "b": 9.905, "c": 9.2}, "sites": [["K", "8d", 0.1722, 0.0038, 0.0573], ["U", "4c", 0.0041, 0.25, 0.577], ["I", "4c", 0.0056, 0.25, 0.9345], ["I", "4c", 0.1828, 0.25, 0.3705], ["I", "4c", 0.2902, 0.25, 0.8359], ["I", "8d", 0.0788, 0.5451, 0.6699]], "relaxed_in": "r²SCAN+U (U = 1 eV on uranium)", "starting_structure": "a calculated one from the Materials Project"}, "values": {"sites": {"K": {"Vzz_1e21_V_per_m2": 0.57, "asymmetry": 0.89, "isotope": "39K", "quadrupole_coupling_size_MHz": 0.829, "highest_NQR_line_MHz": 0.466}, "U": {"Vzz_1e21_V_per_m2": null}, "I1": {"Vzz_1e21_V_per_m2": 13.6, "asymmetry": 0.05, "Vzz_axis": "along c (towards a neighbouring U)", "isotope": "127I", "quadrupole_coupling_size_MHz": 226, "highest_NQR_line_MHz": 67.6}, "I2": {"Vzz_1e21_V_per_m2": 11.7, "asymmetry": 0.12, "Vzz_axis": "towards a neighbouring U", "isotope": "127I", "quadrupole_coupling_size_MHz": 195, "highest_NQR_line_MHz": 58.4}, "I3": {"Vzz_1e21_V_per_m2": 10.9, "asymmetry": 0.83, "Vzz_axis": "towards a neighbouring U", "isotope": "127I", "quadrupole_coupling_size_MHz": 182, "highest_NQR_line_MHz": 49.4}, "I4": {"Vzz_1e21_V_per_m2": -13.0, "asymmetry": 0.79, "Vzz_axis": "at 86° to its shortest bond (to U)", "isotope": "127I", "quadrupole_coupling_size_MHz": 216, "highest_NQR_line_MHz": 59.3}}}, "ground_state": {"method": "r²SCAN+U", "program": "dft", "energy_above_hull_meV_per_atom": 0, "magnetic_order": "ferromagnetic", "kind_of_order_is_decided_in_this_method": false}, "notes_on_the_results": {"notes": ["In 10²¹ V/m², Vzz comes out as +7.02 (asymmetry 0.85) at U. That isn't given as a value, since the f shell may be partly filled, and this calculation can't be relied on for which of its orbitals are filled.", "By Löwdin's projections, I1's p orbital along the axis of Vzz holds 1.76 electrons, and the two across it 1.90 each on average; I2's p orbital along the axis of Vzz holds 1.76 electrons, and the two across it 1.89 each on average; I4's p orbital along the axis of Vzz holds 1.87 electrons, and the two across it 1.75 each on average. These counts move charge from anions to cations, so they compare only between sites with like neighbours, and to about 0.03 electron. In our tests an imbalance of under 0.2 electron followed the gradient poorly.", "Where the asymmetry is near 1, Vzz's sign and axis say little.", "The remaining notes are on the crystal's structure and ground state.", "The magnetic order is undecided, since the lowest states are too close to rank with confidence.", "The electrons with a U may settle in several states, and this is the lowest that a search found in this cell.", "The ground state's band edges weren't searched for again with spin–orbit coupling, so its gap with that may be too wide."]}, "run_times": {"this_property": ["r²SCAN+U single point with electric field gradients (32 atoms, 32 k-points, spin-polarised): 4.4 min on 16 vCPUs (Intel Xeon).", "r²SCAN+U single point (32 atoms, 32 k-points, spin-polarised): 6.1 min on 16 vCPUs (Intel Xeon).", "Together these used 2.8 vCPU-hours."]}}